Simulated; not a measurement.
{"formula": "Rh5PtIn6", "space_group": "Cmmm", "property": "relaxed structure and formation energy", "method": {"name": "r²SCAN", "program": "dft", "known_error": "On alloys and other crystals with few anions or none in our tests, it missed measured formation enthalpies by 0.05 eV per atom and volumes by 1.5% on average. Its competing phases and elements may have used any of our builds. Put on one zero, their energies agreed within 0.13 meV per atom in nine of ten, but about one magnetic run in fifty ended in another state."}, "notes": ["A learned potential took the relaxation's first steps, and DFT finished it. No distortion of lower symmetry was looked for, except any that an order of spins or orbitals brings, so the crystal may be unstable against one.", "The values with spin–orbit coupling rest on a further run, with no atom moved. All the others leave it out.", "The hull is built from a list of measured and predicted phases of these elements, in the same method. Most of those were relaxed by a learned potential and then loosely by DFT, which in a few left the potential's cell as it was.", "In our tests the cohesive energies of 22 transition metals missed by 0.4 eV per atom on average, and a compound carries its elements' errors in proportion.", "The states at the Fermi level are averaged over about 0.1 eV.", "A label such as Rh1 counts that element's sites, in the structure's order.", "The formation energy is relative to fcc Rh, fcc Pt and tetragonal In.", "Our list of phases has no other structure of this formula, so none was compared."], "values": {"formation_energy_eV_per_atom": -0.512, "energy_above_hull_meV_per_atom": 21, "cohesive_energy_eV_per_atom": 4.45, "band_gap_eV": 0.0, "states_at_fermi_level_per_eV_per_atom": 0.29, "unenhanced_sommerfeld_coefficient_mJ_per_K2_per_mol_of_atoms": 0.68, "density_g_per_cm3": 11.63, "volume_Å3_per_atom": 16.65, "magnetic_order": "none", "formation_energy_with_spin_orbit_eV_per_atom": -0.506, "band_gap_with_spin_orbit_eV": 0.0, "states_at_fermi_level_with_spin_orbit_per_eV_per_atom": 0.29, "dimensions_of_bonding": 3, "is_polar": false, "nearest_neighbours_Å": {"Rh–In": 2.76, "Pt–In": 2.82}, "neighbours": {"Rh1": "8 In (4 at 2.77 and 4 at 2.80 Å) and 4 Rh at 3.09 Å", "Rh2": "8 In (2 at 2.76 and 6 at 2.78 Å) and 4 Rh (2 at 3.09 and 2 at 3.11 Å)", "Rh3": "8 In (2 at 2.80 and 6 at 2.81 Å), 2 Pt at 3.08 Å and 2 Rh at 3.13 Å", "Pt": "8 In at 2.82 Å and 4 Rh at 3.08 Å", "In1": "6 Rh (2 at 2.76, 2 at 2.77 and 2 at 2.80 Å), 2 Pt at 2.82 Å and 4 In at 3.11 Å", "In2": "7 Rh (3 at 2.78, 1 at 2.80 and 3 at 2.81 Å), 1 Pt at 2.82 Å and 4 In (2 at 3.06 and 2 at 3.11 Å)"}, "lowest_mixture_of_other_formulas": [{"formula": "RhIn", "space_group": "Pm-3m", "share_of_atoms": 0.833, "formation_energy_eV_per_atom": -0.515, "structure_is_from": "the Materials Project"}, {"formula": "PtIn", "space_group": "P6_3/mmc", "share_of_atoms": 0.167, "formation_energy_eV_per_atom": -0.626, "structure_is_from": "OQMD"}], "energy_above_that_mixture_meV_per_atom": 21}, "structure": {"cell": {"a": 4.375, "b": 13.13, "c": 6.955}, "sites": [["Rh", "2a", 0, 0, 0], ["Rh", "4i", 0, 0.3343, 0], ["Rh", "4j", 0, 0.3351, 0.5], ["Pt", "2d", 0, 0, 0.5], ["In", "4l", 0, 0.5, 0.2443], ["In", "8n", 0, 0.1683, 0.2475]], "relaxed_in": "r²SCAN", "before_relaxation": {"source": "a calculated one from the Alexandria database", "space_group": "Cmmm", "cell": {"a": 4.668, "b": 14.01, "c": 6.294}, "sites": [["Rh", "2a", 0, 0, 0], ["Rh", "4i", 0, 0.3351, 0], ["Rh", "4j", 0, 0.3339, 0.5], ["Pt", "2d", 0, 0, 0.5], ["In", "4l", 0, 0.5, 0.2478], ["In", "8n", 0, 0.1686, 0.2492]]}}, "notes_on_the_results": {"notes": ["No lower state came from starting with parallel spins."]}, "run_times": {"relaxation_and_ground_state": ["The learned potential PET-MAD, first guess at the structure, which DFT may not use (12 atoms): 17 s on 4 vCPUs (AMD EPYC).", "r²SCAN single point, 5 runs (12 atoms): from 18 s (160 k-points, light settings) to 43 s (432 k-points) on 4 vCPUs (Intel Xeon), summing to 2.7 min.", "r²SCAN relaxation, 4 runs (12 atoms): from 8 s (192 k-points, 2 steps) to 38 s (192 k-points, spin-polarised, 7 steps) on 16 vCPUs (Intel Xeon), summing to 94 s.", "r²SCAN single point with band energies (12 atoms, 216 k-points, bands at 214 k-points): 23 s on 16 vCPUs (Intel Xeon).", "r²SCAN single point with density of states (12 atoms, 144 k-points, 1,152-point k-mesh for the density of states): 31 s on 16 vCPUs (Intel Xeon).", "r²SCAN+SOC single point with density of states (12 atoms, 144 k-points, 1,152-point k-mesh for the density of states): 67 s on 16 vCPUs (Intel Xeon).", "Together these used 69 vCPU-minutes."]}}